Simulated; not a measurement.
{"material": "amorphous Si₀.₆Al₀.₄O₀.₄N₀.₉₃ on 4H-SiC", "family": "amorphous insulators on GaN and silicon carbide", "design": {"channel": "4H-SiC", "host": "Si", "guest": "Al", "share": 0.4, "nitrogen": 0.7}, "what": "one cell of amorphous Si₀.₆Al₀.₄O₀.₄N₀.₉₃", "formula": "Al23N53O23Si34", "method": "Quenched from the melt with the learned potential PET-MAD, which also gave the vibrations, and relaxed with its cell in r²SCAN (our DFT code). The gap with vibrations is from one snapshot, so its difference from the gap at rest is noisy. A gap is at Γ. It passes over one filled level for every 20 anions, and up to as many empty ones that are spread over fewer than ten atoms. The optical permittivity is from r²SCAN in VASP.", "check_against_measurements": {"summary": "Barriers for holes were compared with 18 photoemission values from three groups, mostly of simple oxides on GaN. A change of insulator within one group's values was 0.63 eV off, against 1.03 eV for predicting no change, but among the metal oxides alone it was hardly better than predicting no change. Barriers for electrons failed the same check (1.6 eV off, no better than no change), and oxynitrides, the interface's own dipole and the other properties are unchecked.", "properties": {"barrier for holes": {"bar": "missed, with an error in a change of 0.63 eV, where 0.5 was allowed and predicting no change gives 1.03", "least_change_taken_as_resolved": "0.65 eV"}}, "failed": {"barrier for electrons": "an error in a change of 1.63 eV, against a bar of 0.50 and 1.60 for predicting no change"}}, "known_limit": "Against 12 measured cases on GaN and SiC, ten of this method's conduction edges were within about 0.8 eV, as often high as low. MgO's was about 3 eV too low, and that of an oxide of Al and Ti 1.5 eV too high. So a change in the barrier for electrons between insulators was no better than predicting none.", "caveats": ["By our own rule, a cell is partly crystallised if its cations' strongest Bragg peak is over half a perfect crystal's. Glassy ones have 0.15 to 0.4 of it, and some lie between.", "The hybrid's gaps of these glasses can miss those of real films by about 2 eV either way. Silica's is 9.9 eV against a measured 8.9 (Afanas'ev and Stesmans, 2000), and MgO's barriers on GaN are 2.3 eV for holes and 0.1 for electrons, against a measured 1.2 and 2.8 (Supardan and colleagues, 2019)."], "quench_ps": 13.8, "partly_crystallised": false, "density_g_cm3": 2.714, "optical_permittivity_zz": 3.55, "gap_ev": {"r2scan": 2.877, "hse06": 4.191, "dielectric_dependent_pbe0": 5.204, "dielectric_dependent_pbe0_with_vibrations": 4.523}, "cations": {"Al": {"anions_around": 4.0, "median_bond_angstrom": 1.871}, "Si": {"anions_around": 3.882, "median_bond_angstrom": 1.711}}, "largest_force_left_ev_angstrom": 0.023, "structure_from_learned_potential": {"lattice_angstrom": [[11.806, 0.0, 0.0], [0.0, 11.806, 0.0], [0.0, 0.0, 11.806]], "sites_fractional": [["Si", 0.1915, 0.0257, 0.9325], ["Al", 0.6882, 0.6326, 0.1181], ["N", 0.6877, 0.786, 0.7977], ["N", 0.0801, 0.7913, 0.8025], ["O", 0.4745, 0.8679, 0.4914], ["N", 0.1906, 0.8245, 0.2574], ["Si", 0.0522, 0.6401, 0.0516], ["Si", 0.2841, 0.353, 0.5675], ["Al", 0.1684, 0.3842, 0.2429], ["N", 0.2694, 0.3892, 0.8949], ["O", 0.5208, 0.2603, 0.4864], ["Al", 0.6801, 0.5097, 0.5839], ["O", 0.9072, 0.1442, 0.2801], ["Si", 0.4346, 0.8307, 0.6177], ["O", 0.8525, 0.0678, 0.8239], ["N", 0.3463, 0.3822, 0.434], ["Si", 0.6123, 0.7598, 0.915], ["N", 0.658, 0.6256, 0.965], ["Al", 0.1158, 0.4155, 0.9363], ["N", 0.3902, 0.2709, 0.0775], ["N", 0.7152, 0.5534, 0.725], ["N", 0.5714, 0.9034, 0.2773], ["N", 0.7039, 0.8468, 0.4657], ["Al", 0.3337, 0.1279, 0.724], ["N", 0.6445, 0.8649, 0.0146], ["O", 0.5108, 0.9072, 0.7051], ["N", 0.3372, 0.4454, 0.6636], ["Si", 0.5807, 0.0213, 0.6819], ["Si", 0.0248, 0.8422, 0.9278], ["N", 0.0464, 0.9873, 0.9306], ["O", 0.5957, 0.3861, 0.8698], ["Si", 0.5284, 0.1234, 0.8963], ["Al", 0.9143, 0.2484, 0.5871], ["N", 0.4577, 0.7689, 0.8942], ["N", 0.8642, 0.2749, 0.4432], ["Al", 0.5575, 0.0545, 0.3266], ["Si", 0.2136, 0.8175, 0.1114], ["Al", 0.1261, 0.6431, 0.8058], ["Si", 0.4311, 0.6502, 0.1035], ["N", 0.2066, 0.1678, 0.9677], ["O", 0.8875, 0.8096, 0.9464], ["O", 0.8609, 0.3956, 0.0709], ["Si", 0.7527, 0.9866, 0.4916], ["Al", 0.1824, 0.8999, 0.7104], ["O", 0.4645, 0.5465, 0.8292], ["Si", 0.3357, 0.4781, 0.8008], ["Al", 0.1027, 0.9451, 0.292], ["Al", 0.9335, 0.0478, 0.1636], ["N", 0.8388, 0.0008, 0.0492], ["Si", 0.7557, 0.6958, 0.7226], ["N", 0.9545, 0.1787, 0.0225], ["Si", 0.0544, 0.1528, 0.3203], ["Si", 0.8977, 0.298, 0.9716], ["Al", 0.8978, 0.5784, 0.3107], ["O", 0.4663, 0.0953, 0.6369], ["Al", 0.6196, 0.5287, 0.8517], ["N", 0.3067, 0.6248, 0.4659], ["N", 0.0829, 0.7769, 0.0477], ["O", 0.5126, 0.1287, 0.2114], ["O", 0.7382, 0.6068, 0.4844], ["N", 0.3053, 0.7034, 0.1279], ["N", 0.5623, 0.4843, 0.4871], ["N", 0.7108, 0.0333, 0.6234], ["Si", 0.4892, 0.3767, 0.42], ["N", 0.7685, 0.7872, 0.1613], ["Si", 0.7913, 0.8689, 0.0318], ["Si", 0.8, 0.7368, 0.4893], ["Al", 0.4611, 0.6222, 0.5045], ["Al", 0.7475, 0.3944, 0.195], ["N", 0.0956, 0.0929, 0.1934], ["N", 0.5412, 0.6852, 0.3872], ["Si", 0.9747, 0.4377, 0.1403], ["Al", 0.4815, 0.3881, 0.1409], ["N", 0.4538, 0.0373, 0.9844], ["O", 0.4329, 0.5169, 0.0901], ["N", 0.7042, 0.081, 0.3906], ["O", 0.7711, 0.2799, 0.9268], ["N", 0.0839, 0.6173, 0.6444], ["Si", 0.3172, 0.2613, 0.9497], ["Si", 0.0168, 0.0141, 0.5329], ["N", 0.2537, 0.9182, 0.0152], ["N", 0.9837, 0.5791, 0.1603], ["N", 0.279, 0.6194, 0.7823], ["Si", 0.6125, 0.8339, 0.1593], ["Si", 0.4756, 0.1466, 0.0862], ["Al", 0.6376, 0.5707, 0.3654], ["Si", 0.4256, 0.1624, 0.5171], ["N", 0.9695, 0.393, 0.6302], ["N", 0.5503, 0.7043, 0.1515], ["N", 0.0867, 0.5678, 0.9377], ["O", 0.4369, 0.0759, 0.4156], ["Si", 0.2586, 0.4972, 0.4156], ["O", 0.0002, 0.1303, 0.6038], ["O", 0.9079, 0.4006, 0.2586], ["Al", 0.252, 0.6815, 0.2838], ["N", 0.0701, 0.9023, 0.6044], ["Si", 0.6467, 0.315, 0.9708], ["N", 0.4654, 0.6917, 0.6492], ["N", 0.8026, 0.2522, 0.6976], ["Si", 0.962, 0.3651, 0.3877], ["O", 0.5167, 0.3989, 0.2862], ["N", 0.0955, 0.3639, 0.1014], ["N", 0.2159, 0.5223, 0.2825], ["N", 0.3053, 0.2116, 0.5906], ["O", 0.3024, 0.8426, 0.6445], ["Si", 0.0374, 0.4966, 0.5632], ["N", 0.6211, 0.0972, 0.7962], ["Si", 0.7579, 0.1236, 0.7379], ["O", 0.7231, 0.2679, 0.2607], ["Si", 0.9181, 0.0599, 0.9436], ["Al", 0.1008, 0.1955, 0.077], ["N", 0.0836, 0.2941, 0.3406], ["N", 0.586, 0.1946, 0.0031], ["Si", 0.8675, 0.8161, 0.2657], ["Si", 0.7899, 0.1904, 0.3505], ["O", 0.8881, 0.9742, 0.4902], ["N", 0.0886, 0.0477, 0.4104], ["N", 0.8552, 0.7344, 0.6241], ["N", 0.8823, 0.7232, 0.3699], ["N", 0.1724, 0.4464, 0.5257], ["O", 0.4055, 0.2026, 0.8429], ["O", 0.6333, 0.39, 0.0899], ["N", 0.2634, 0.0054, 0.8026], ["N", 0.9799, 0.3622, 0.8783], ["Al", 0.8896, 0.3685, 0.7548], ["Al", 0.2449, 0.5834, 0.6156], ["N", 0.9724, 0.5036, 0.4293], ["Si", 0.4161, 0.6759, 0.7868], ["Al", 0.0082, 0.768, 0.6519], ["Al", 0.3835, 0.9107, 0.9305], ["N", 0.9559, 0.9158, 0.2425], ["Si", 0.5711, 0.8218, 0.4004], ["N", 0.7383, 0.5444, 0.2448]]}, "structure_after_r2scan": {"lattice_angstrom": [[11.635, -0.05, 0.06], [-0.05, 11.907, 0.053], [0.06, 0.053, 11.861]], "sites_fractional": [["Si", 0.1935, 0.0254, 0.9324], ["Al", 0.6855, 0.6325, 0.118], ["N", 0.6892, 0.7883, 0.7983], ["N", 0.0789, 0.7917, 0.8023], ["O", 0.4756, 0.8703, 0.4913], ["N", 0.1906, 0.8268, 0.2556], ["Si", 0.0545, 0.6394, 0.0511], ["Si", 0.2826, 0.3528, 0.5695], ["Al", 0.1732, 0.3842, 0.2436], ["N", 0.2738, 0.3887, 0.8968], ["O", 0.5218, 0.263, 0.4865], ["Al", 0.6778, 0.5143, 0.5834], ["O", 0.9074, 0.1451, 0.282], ["Si", 0.4346, 0.8306, 0.6168], ["O", 0.8535, 0.0619, 0.8262], ["N", 0.3443, 0.3833, 0.4357], ["Si", 0.6114, 0.7601, 0.9152], ["N", 0.6568, 0.6267, 0.9657], ["Al", 0.1204, 0.417, 0.9392], ["N", 0.3943, 0.2685, 0.0752], ["N", 0.7097, 0.5601, 0.7224], ["N", 0.5664, 0.903, 0.2757], ["N", 0.7071, 0.8467, 0.4576], ["Al", 0.3352, 0.1291, 0.7243], ["N", 0.6414, 0.8622, 0.0162], ["O", 0.5091, 0.907, 0.7042], ["N", 0.3355, 0.4434, 0.6657], ["Si", 0.5809, 0.0193, 0.6794], ["Si", 0.0242, 0.8423, 0.9278], ["N", 0.0471, 0.9863, 0.9314], ["O", 0.5916, 0.3897, 0.8713], ["Si", 0.5318, 0.1237, 0.8945], ["Al", 0.911, 0.2484, 0.5857], ["N", 0.4563, 0.7695, 0.891], ["N", 0.861, 0.2763, 0.4431], ["Al", 0.5558, 0.0532, 0.3251], ["Si", 0.2126, 0.8173, 0.1106], ["Al", 0.1229, 0.6435, 0.805], ["Si", 0.4258, 0.645, 0.1083], ["N", 0.2082, 0.1667, 0.9666], ["O", 0.8851, 0.8109, 0.9484], ["O", 0.8643, 0.3936, 0.0734], ["Si", 0.7546, 0.9848, 0.4883], ["Al", 0.1825, 0.9024, 0.7121], ["O", 0.4651, 0.55, 0.827], ["Si", 0.3375, 0.4786, 0.8004], ["Al", 0.1034, 0.9482, 0.2903], ["Al", 0.9315, 0.0502, 0.1653], ["N", 0.8374, 0.9997, 0.0523], ["Si", 0.7531, 0.6993, 0.7198], ["N", 0.9518, 0.1769, 0.0249], ["Si", 0.0571, 0.1538, 0.3206], ["Si", 0.9016, 0.2983, 0.9744], ["Al", 0.8995, 0.577, 0.3109], ["O", 0.4679, 0.0955, 0.6348], ["Al", 0.6198, 0.5312, 0.8522], ["N", 0.3023, 0.6241, 0.4694], ["N", 0.0819, 0.7759, 0.0459], ["O", 0.5164, 0.1274, 0.2084], ["O", 0.7383, 0.6098, 0.4831], ["N", 0.2974, 0.6981, 0.1265], ["N", 0.5615, 0.4857, 0.4851], ["N", 0.7134, 0.028, 0.6214], ["Si", 0.4889, 0.3779, 0.4194], ["N", 0.7661, 0.7878, 0.164], ["Si", 0.7895, 0.869, 0.0346], ["Si", 0.8028, 0.7377, 0.486], ["Al", 0.4583, 0.6238, 0.5045], ["Al", 0.7456, 0.395, 0.1967], ["N", 0.0964, 0.0949, 0.1934], ["N", 0.5393, 0.6867, 0.387], ["Si", 0.9781, 0.4374, 0.1423], ["Al", 0.4811, 0.3854, 0.1411], ["N", 0.457, 0.0382, 0.984], ["O", 0.4298, 0.5133, 0.0934], ["N", 0.703, 0.0796, 0.3903], ["O", 0.7761, 0.2948, 0.9191], ["N", 0.0791, 0.6168, 0.6459], ["Si", 0.3204, 0.2605, 0.9491], ["Si", 0.0198, 0.0159, 0.5315], ["N", 0.2552, 0.9174, 0.0142], ["N", 0.987, 0.5776, 0.1609], ["N", 0.2774, 0.6171, 0.7804], ["Si", 0.6085, 0.8316, 0.1602], ["Si", 0.4808, 0.1458, 0.0837], ["Al", 0.6374, 0.5742, 0.3655], ["Si", 0.4263, 0.1645, 0.5172], ["N", 0.9612, 0.393, 0.633], ["N", 0.5455, 0.7023, 0.1536], ["N", 0.0865, 0.5674, 0.938], ["O", 0.4358, 0.0799, 0.4156], ["Si", 0.2558, 0.4975, 0.4186], ["O", 0.0004, 0.1327, 0.5981], ["O", 0.9086, 0.4032, 0.2607], ["Al", 0.2455, 0.6821, 0.2847], ["N", 0.0703, 0.9065, 0.6067], ["Si", 0.6481, 0.3185, 0.9684], ["N", 0.4667, 0.6934, 0.6471], ["N", 0.8042, 0.2434, 0.6997], ["Si", 0.9621, 0.3655, 0.3883], ["O", 0.5154, 0.3958, 0.2851], ["N", 0.0994, 0.3631, 0.1033], ["N", 0.2148, 0.5229, 0.2855], ["N", 0.3056, 0.2127, 0.5927], ["O", 0.3012, 0.8411, 0.6468], ["Si", 0.032, 0.496, 0.5665], ["N", 0.6219, 0.0918, 0.7933], ["Si", 0.7609, 0.115, 0.7367], ["O", 0.7225, 0.268, 0.2611], ["Si", 0.9178, 0.058, 0.9461], ["Al", 0.102, 0.1956, 0.0766], ["N", 0.085, 0.2948, 0.3408], ["N", 0.5938, 0.1941, 0.9986], ["Si", 0.8671, 0.8168, 0.2666], ["Si", 0.7884, 0.191, 0.3513], ["O", 0.8915, 0.9739, 0.4869], ["N", 0.0934, 0.0488, 0.409], ["N", 0.8543, 0.7386, 0.6212], ["N", 0.8871, 0.7215, 0.3674], ["N", 0.1688, 0.4447, 0.5297], ["O", 0.4093, 0.2025, 0.8415], ["O", 0.6343, 0.3886, 0.089], ["N", 0.2646, 0.0075, 0.8019], ["N", 0.9888, 0.3572, 0.8801], ["Al", 0.893, 0.3538, 0.7613], ["Al", 0.241, 0.5786, 0.6182], ["N", 0.9708, 0.5023, 0.4316], ["Si", 0.4151, 0.6777, 0.7845], ["Al", 0.0082, 0.771, 0.6517], ["Al", 0.3882, 0.9101, 0.9313], ["N", 0.9543, 0.9185, 0.2434], ["Si", 0.5697, 0.8221, 0.3982], ["N", 0.7378, 0.5449, 0.2444]]}, "run_times": ["r²SCAN and HSE06 on the channel's crystal in our DFT code (8 atoms): 8 s on 16 vCPUs (Intel Xeon).", "melt, quench and vibrations of the glass with PET-MAD, 6 runs (133 atoms): 3,503 to 4,142 s each on 4 vCPUs (AMD EPYC).", "r²SCAN relaxation of the glass in our DFT code, 5 runs (133 atoms): 135 to 203 s each on 16 vCPUs (Intel Xeon).", "levels of the glass in our DFT code, once with HSE06 and twice with dielectric-dependent PBE0, 5 runs (133 atoms): 244 to 558 s each on 16 vCPUs (Intel Xeon).", "r²SCAN relaxation of the glass in our DFT code, with no result: 449 s on 16 vCPUs (Intel Xeon).", "melt and quench of the insulator on the channel with PET-MAD, 10 runs (305 atoms): 1,590 to 4,075 s each on 16 vCPUs (AMD EPYC).", "r²SCAN relaxation of the stack in our DFT code, 10 runs (401 atoms): 188 to 336 s each on 16 vCPUs (Intel Xeon)."]}